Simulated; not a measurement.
{"formula": "LuVO4", "space_group": "I4_1/a", "property": "point defect", "of": {"defect": "interstitial H"}, "method": {"name": "HSE06 supercell at one k-point, with the atoms held where r²SCAN left them after a search in PBEsol, and corrected for its size", "program": "VASP 6.6.1, with our DFT code for the band gap and the permittivities, and pydefect 0.10.1 for the correction", "known_error": "This sort of defect wasn't checked systematically, but donors' levels deeper than 0.1 eV were 0.3 eV from measured ones on average, and anion vacancies' 0.5 eV."}, "notes": ["Charges from +1 to −1 were calculated, in a supercell of 60 atoms whose images lie 9.6 Å apart. There, at one mean-value k-point, away from Γ, VASP relaxed ten defect structures with PBEsol, and then, with r²SCAN, the best at each charge that the defect held. A relaxation stops, often at its first step in the second functional, once it is predicted to gain under 4 meV more in the first or 8 meV in the second, and that gain is counted. One that runs out of steps may have up to 50 meV left. The size correction (after Kumagai and Oba) uses a static permittivity of 12.2 to 17.7 by axis.", "Only its likeliest places were calculated, so a lower one may have been missed. Only the nearest neighbours are listed, so longer bonds may be left out.", "In such a compound of V, HSE06's gap may be too wide as well as too narrow, and the levels' depths err with it.", "The remaining notes are on the crystal's structure and ground state.", "A real form can lie above another if it is made at high pressure or temperature. DFT can also misrank two forms, as r²SCAN puts rutile above anatase, and hcp Co above bcc.", "In our tests on thirteen oxides of pentavalent V, the gap in r²SCAN was from 13% narrower than the measured one to 30% wider, and more often wider."], "structure": {"origin_choice": 2, "cell": {"a": 4.97, "c": 10.991}, "sites": [["Lu", "4a", 0, 0.25, 0.125], ["V", "4b", 0, 0.25, 0.625], ["O", "16f", 0.1502, 0.006, 0.2938]], "relaxed_in": "r²SCAN", "starting_structure": "a calculated one from the Materials Project"}, "values": {"host_band_gap_eV": 4.17, "stable_charges": [1, 0], "transition_levels": [{"charges": "+1/0", "above_valence_band_eV": 2.57, "below_conduction_band_eV": 1.61}]}, "ground_state": {"method": "r²SCAN", "program": "our DFT code", "energy_above_hull_meV_per_atom": 21, "magnetic_order": "none"}, "notes_on_the_results": {"notes": ["VASP then ran HSE06 on two of the defect's structures and on the perfect cell, with the atoms held. Those are the states that were stable in r²SCAN or might become so, and the hybrid hasn't tested any other charge. The valence-band top is the perfect cell's highest level, moved by r²SCAN's step from its k-point to the true top, and the gap of 4.2 eV is HSE06's by our DFT code.", "As the Fermi level rises through the gap, the defect's charge goes from +1 to 0. (+1/0) lies 2.57 eV above the valence-band top and 1.61 eV below the conduction-band bottom. No negative state was found to be stable in the gap.", "Counting from the valence-band top, the study from r²SCAN's energies, in the same gap, has (+1/0) at 2.94 eV.", "At a charge of +1, it has 1 O at 1.04 Å. At a charge of 0, with one unpaired electron and 90% of the atoms' spin on one V, it has 1 O at 1.00 Å.", "The remaining notes are on the crystal's structure and ground state.", "The crystal's relaxation began in space group C2/c with 12 atoms in the primitive cell, and ended within 0.03 Å of the higher symmetry of space group I4_1/a.", "The crystal lies 21 meV per atom above another structure of this formula, a measured one (COD 9013518) in space group I4_1/amd."]}, "run_times": {"this_property": ["Our DFT code, r²SCAN single point (12 atoms, 75 k-points): 6 s on 4 vCPUs (AMD EPYC).", "Our DFT code, HSE06 single point with band energies (12 atoms, 75 k-points, bands at 2 k-points): 39 s on 16 vCPUs (AMD EPYC).", "Our DFT code, r²SCAN single point with band energies (12 atoms, 128 k-points, bands at 4 k-points): 9 s on 4 vCPUs (AMD EPYC).", "Our DFT code, r²SCAN DFPT Γ-point phonons, permittivity and Born charges with their ground state (12 atoms, 128 k-points, further k-points of its own for the field's response): 24 s on 16 vCPUs (AMD EPYC).", "pydefect, finite-size charge corrections, 11 runs: 2 s each on 4 vCPUs, summing to 22 s.", "Its runs, timed or not, include those on the perfect crystal, and the semilocal search for the defect's structures."]}}